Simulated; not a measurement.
{"formula": "RbHg2InCl8", "space_group": "P-1", "property": "orbital make-up of the electronic states", "method": {"name": "r²SCAN+rVV10, with Löwdin's projections of the states", "program": "our DFT code", "known_error": "In our tests on 61 crystals, our DFT code and VASP agreed within 0.05 eV on a centre and 1 point on a share nine times in ten, but another choice of orbitals often changes a share by 10 to 60% of itself, and typically moves a centre by 0.1 eV, or by 0.3 for an early metal's d and 0.7 for a metal's p."}, "notes": ["Our DFT code projects the states on free atoms' orbitals, made orthogonal by Löwdin's method, and our own script averages over energy, so counts and shares are approximate.", "A shell's centre is the mean energy of the middle 80% of its filled states, over all its element's atoms, and its marks are the means around their 10% and 90% points. Its count includes its share of the bonds, so a formally empty shell has one too.", "Energies are from the valence-band top, and states are counted down to −17 eV. A shell may have gaps between its marks, so its centre is a mean and needn't be a level. Weight in a distant band can pull a mark far out, and the centre too.", "The shares of the highest filled and the lowest empty state are means over any states that are degenerate with them. Those within 0.3 eV can differ, since a flatter band nearby can outweigh that state.", "These states are calculated without spin–orbit coupling, which would split Hg 5d, In 5p and Rb 4p.", "The remaining notes are on the crystal's structure and ground state.", "The gap of a halide in r²SCAN+rVV10 is typically 25 to 35% too narrow, by our tests."], "caution": "Some of these results are doubtful; see the notes after them.", "values": {"filled_shells": {"Rb 4p": {"electrons_per_atom": 6.0, "centre_eV": -8.57, "lower_mark_eV": -8.6, "upper_mark_eV": -8.5}, "Hg 5d": {"electrons_per_atom": 9.9, "centre_eV": -5.41, "lower_mark_eV": -6.2, "upper_mark_eV": -3.8}, "In 5s": {"electrons_per_atom": 0.8, "centre_eV": -6.16, "lower_mark_eV": -14.3, "upper_mark_eV": -3.6}, "In 5p": {"electrons_per_atom": 1.4, "centre_eV": null, "lower_mark_eV": null, "upper_mark_eV": -1.8}, "Cl 3p": {"electrons_per_atom": 5.5, "centre_eV": -1.47, "lower_mark_eV": -3.9, "upper_mark_eV": -0.3}}, "shares_within_0.3_eV_of_the_valence_band_top_percent": {"Cl 3p": 95, "Hg 5d": 3, "the rest": 2}, "shares_within_0.3_eV_of_the_conduction_band_bottom_percent": {"Cl 3p": 32, "In 5s": 10, "Hg 5d": 4, "the rest": 55}, "shares_of_the_highest_filled_state_percent": {"Cl 3p": 89, "Hg 5d": 8, "the rest": 3}, "shares_of_the_lowest_empty_state_percent": {"Cl 3p": 29, "In 5s": 10, "Hg 5d": 4, "the rest": 56}}, "structure": {"cell": {"a": 6.348, "b": 6.634, "c": 8.82, "alpha": 67.5, "beta": 81.29, "gamma": 85.46}, "sites": [["Rb", "1a", 0, 0, 0], ["Hg", "2i", 0.4685, 0.4494, 0.2426], ["In", "1b", 0, 0, 0.5], ["Cl", "2i", 0.0928, 0.6932, 0.7616], ["Cl", "2i", 0.2104, 0.8154, 0.3337], ["Cl", "2i", 0.3269, 0.2147, 0.5102], ["Cl", "2i", 0.4475, 0.2468, 1.0056]], "relaxed_in": "r²SCAN+rVV10", "starting_structure": "a calculated one from the Alexandria database"}, "ground_state": {"method": "r²SCAN+rVV10", "program": "our DFT code", "energy_above_hull_meV_per_atom": 58, "magnetic_order": "none"}, "notes_on_the_results": {"notes": ["Part of In 5p lies far down, among the s bands, which pull its lower mark down to −14.3 eV, and can pull its centre too, which comes out at −7.25 eV, so neither is given as a value.", "The highest energy at which Rb 4p holds most of the states is −8.51 eV, and the next band begins 2.05 eV above that.", "The rest of the states lies in shells that aren't named, such as most elements' outer s, or in no orbital, as between the atoms. At the conduction-band bottom it is so large that the named shells are a poor description. Most metals' empty p shells aren't projected on, so their neighbours' counts and shares take in part of that weight."]}, "run_times": {"this_property": ["Our DFT code, r²SCAN+rVV10 single point with density of states (12 atoms, 48 k-points, 567-point k-mesh for the density of states): 54 s on 16 vCPUs (Intel Xeon)."]}}